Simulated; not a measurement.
{"formula": "Na6SbO5I", "space_group": "F-43m", "property": "band gap", "method": {"name": "HSE06, without phonons or spin–orbit coupling, but for the values that name the coupling", "program": "dft", "known_error": "In our tests on 31 oxides and halides of Zn, Cd, Ga, In, Ge, Sn or Sb, HSE06's gap was nearly always narrower than the measured one, by 0.55 eV on average."}, "notes": ["The change that spin–orbit coupling makes to the gap is from HSE06 made self-consistent with it."], "values": {"band_gap_eV": 2.92, "gap_type": "indirect", "valence_top_at": "W", "conduction_bottom_at": "Γ", "least_direct_gap_eV": 2.96, "least_direct_gap_at": "Γ", "band_gap_with_spin_orbit_eV": 2.9, "least_direct_gap_with_spin_orbit_eV": 2.93}, "structure": {"cell": {"a": 9.813}, "sites": [["Na", "24f", 0.2351, 0, 0], ["Sb", "4c", 0.25, 0.25, 0.25], ["O", "4a", 0, 0, 0], ["O", "16e", 0.3608, 0.3608, 0.3608], ["I", "4d", 0.75, 0.75, 0.75]], "relaxed_in": "r²SCAN", "starting_structure": "a calculated one, made by putting other elements into a structure from the Materials Project or the Crystallography Open Database and relaxing it with the learned potential PET-OMat"}, "ground_state": {"method": "r²SCAN", "program": "dft", "energy_above_hull_meV_per_atom": 58, "band_gap_eV": 1.97, "band_gap_with_spin_orbit_eV": 1.96, "magnetic_order": "none"}, "run_times": {"this_property": ["HSE06 single point (13 atoms, 4×4×4 k-mesh): 19 s on 16 vCPUs (Intel Xeon).", "HSE06 single point with band energies (13 atoms, 16 k-points, bands at 1 k-point): 10 s on 16 vCPUs (Intel Xeon).", "HSE06+SOC single point with band energies (13 atoms, 16 k-points, bands at 1 k-point): 65 s on 16 vCPUs (Intel Xeon).", "Together these used 25 vCPU-minutes."]}}